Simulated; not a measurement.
{"formula": "La3Pd7Ga4", "space_group": "C2/m", "property": "optical response and colour of a metal", "method": {"name": "r²SCAN", "program": "dft", "known_error": "In our tests on 21 metals, its reflectance near 633 nm missed the measured one by 4 percentage points in the median, but by 19 to 28 in copper, TiN and AuAl₂, and in an earlier test by 38 in VN."}, "notes": ["The spectrum is that of independent particles, without local fields or spin–orbit coupling. The free electrons' damping isn't calculated, but taken as 0.1 eV. The transitions between bands are smeared by 0.1 eV, and their lifetimes, which would smooth peaks and dips, are left out.", "A reflectance is a flat surface's at normal incidence, and the colour is that of its mirror reflection in daylight. They and ε are means over polarisations. The film is free-standing and has that mean ε, and the sunlight is AM1.5G. The sphere is far smaller than the wavelength, and a value for a range is a mean over photon energy.", "r²SCAN misplaces the f levels of La, so the transitions from or to them are unreliable.", "The lowest plasmon is taken as the first energy at which ε₁ rises through zero with an ε₂ under 2, or under 5 if that zero is sharp. The strongest peak of energy loss can lie far higher. Over 8 eV ε₁ often grazes zero, so the plasmon can be many eV wide, and another zero could have counted. Its energy hasn't been tested against measurement."], "structure": {"cell": {"a": 16.143, "b": 4.319, "c": 9.423, "beta": 124.89}, "sites": [["La", "2a", 0, 0, 0], ["La", "4i", 0.3281, 0, 0.3178], ["Pd", "2c", 0, 0, 0.5], ["Pd", "4i", 0.1279, 0, 0.8637], ["Pd", "4i", 0.3045, 0, 0.6694], ["Pd", "4i", 0.492, 0, 0.7213], ["Ga", "4i", 0.1228, 0, 0.3959], ["Ga", "4i", 0.3246, 0, 0.966]], "relaxed_in": "r²SCAN", "starting_structure": "a calculated one from the Alexandria database"}, "values": {"unscreened_plasma_energy_of_free_electrons_eV": 3.3, "least_unscreened_plasma_energy_over_polarisations_eV": 2.49, "polarisation_of_plasmon_and_onset": "in the direction in which the crystal conducts best", "lowest_plasmon_eV": 12.45, "interband_onset_eV": null, "reflectance_percent": {"450 nm": 48, "550 nm": 50, "633 nm": 51, "650 nm": 51}, "permittivity_at_633_nm": {"ε1": -0.87, "ε2": 16}, "interband_ε2": {"0.5 eV": 69, "0.75 eV": 50, "1 eV": 38, "1.25 eV": 27, "1.5 eV": 22, "2 eV": 16, "3 eV": 13, "5 eV": 6.6}, "plasmonic_quality_−ε1/ε2_at_633_nm": 0.05, "colour_CIELAB": {"L*": 76, "a*": 0, "b*": 1, "C*": 1}, "sunlight_absorbed_by_an_opaque_piece_percent": 42, "daylight_through_a_10_nm_film_percent": 29, "width_of_hyperbolic_range_eV": 0.0, "absorption_of_a_small_sphere_in_water_um2_per_um3": {"400 to 700 nm": 17, "700 to 1350 nm": 6.0}, "mean_interband_ε2_from_800_to_2500_nm": 38}, "ground_state": {"method": "r²SCAN", "program": "dft", "energy_above_hull_meV_per_atom": 19, "magnetic_order": "none"}, "notes_on_the_results": {"notes": ["The free electrons' plasma energy is 3.30 eV (4.1 along b, 3.2 at 61° from a and 2.5 at 26° from c). The plasmon is given for light polarised in the direction in which the crystal conducts best. With the transitions between bands, the lowest plasmon lies at 12.45 eV, where that polarisation's ε₁ rises through zero and ε₂, with the free electrons' part, is 1.3.", "For light polarised in the direction in which the crystal conducts best, the ε₂ of the transitions between bands is already over 1 at 0.3 eV, the lowest energy that is looked at, so no onset is given. A clear window, in which it stays under 1 just above the plasmon, is looked for only where the plasmon lies under 5 eV.", "At 633 nm, by axis, ε is −3.8 + 19i along b, 0.45 + 15i at 54° from c and 0.76 + 14i at 19° from a. Depending on the polarisation, the reflectance runs from 46 to 57%, a contrast of 11 points.", "The absorption of a small sphere of it in water has no strong, clear peak between 0.5 and 5 eV, but rises to 72 μm² per μm³ by 5 eV. The sphere's plasmon needs ε₁ near −3.5 and a small ε₂.", "From 1.85 eV to 3.23 eV, ε₁ is negative for one polarisation and positive for another, and that is the widest of several such stretches. But to count as hyperbolic it has to be larger in size than ε₂ in both, and no such range is 0.05 eV wide. Within that stretch it comes nearest at 2.36 eV, where ε is −4.3 + 15i along b and 3.3 + 15i nearly perpendicular to the bc plane."]}, "run_times": {"this_property": ["r²SCAN single point with independent-particle optics (14 atoms, 240 k-points, 120-point k-mesh for the optics, 256 bands, k·p interpolation between the k-points): 90 s on 16 vCPUs (AMD EPYC)."]}}